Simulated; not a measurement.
{"formula": "CoNi6Ga", "space_group": "P4/mmm", "property": "relaxed structure and formation energy", "method": {"name": "r²SCAN", "program": "dft", "known_error": "On magnetic metals in our tests, it missed measured formation enthalpies by 0.08 eV per atom and volumes by 2% on average. Its competing phases and elements may have used any of our builds. Put on one zero, their energies agreed within 0.13 meV per atom in nine of ten, but about one magnetic run in fifty ended in another state."}, "notes": ["A learned potential took the relaxation's first steps, and DFT finished it. No distortion of lower symmetry was looked for, except any that an order of spins or orbitals brings, so the crystal may be unstable against one.", "The hull is built from a list of measured and predicted phases of these elements, in the same method. Most of those were relaxed by a learned potential and then loosely by DFT, which in a few left the potential's cell as it was.", "In our tests the cohesive energies of 22 transition metals missed by 0.4 eV per atom on average, and a compound carries its elements' errors in proportion.", "The states at the Fermi level are averaged over about 0.1 eV.", "A label such as Ni1 counts that element's sites, in the structure's order.", "The formation energy is relative to ferromagnetic fcc Co (lower in r²SCAN than its usual form), ferromagnetic fcc Ni and α-Ga.", "Our list of phases has no other structure of this formula, so none was compared.", "r²SCAN puts the magnetic metals Cr, Fe and Co too low in energy beside many of their compounds, so one that has been made can seem unstable, most of all where that element is among its competing phases. In our tests, the formation energies of CoSb, Co₂P, Zr₂Co, HfCo₂, FeGe, FeSi and Cr₃Si lay about 0.1 to 0.2 eV per atom above measured ones, but those of Pt's alloys with Cr or Fe (CrPt₃, FePt, FePt₃ and Fe₃Pt) lay about as far below.", "r²SCAN can give a metal moments that are too large, or that the real one lacks, and can choose the wrong order."], "structure": {"cell": {"a": 3.509, "c": 7.055}, "sites": [["Co", "1a", 0, 0, 0], ["Ni", "1c", 0.5, 0.5, 0], ["Ni", "1d", 0.5, 0.5, 0.5], ["Ni", "4i", 0, 0.5, 0.2449], ["Ga", "1b", 0, 0, 0.5]], "relaxed_in": "r²SCAN", "before_relaxation": {"source": "a calculated one from the Alexandria database", "space_group": "P4/mmm", "cell": {"a": 3.557, "c": 7.082}, "sites": [["Co", "1a", 0, 0, 0], ["Ni", "1c", 0.5, 0.5, 0], ["Ni", "1d", 0.5, 0.5, 0.5], ["Ni", "4i", 0, 0.5, 0.2429], ["Ga", "1b", 0, 0, 0.5]]}}, "values": {"formation_energy_eV_per_atom": -0.135, "energy_above_hull_meV_per_atom": 11, "cohesive_energy_eV_per_atom": 4.57, "band_gap_eV": 0.0, "states_at_fermi_level_per_eV_per_atom": 0.69, "unenhanced_sommerfeld_coefficient_mJ_per_K2_per_mol_of_atoms": 1.63, "density_g_per_cm3": 9.19, "volume_Å3_per_atom": 10.86, "magnetic_order": "ferromagnetic", "kind_of_order_is_decided_in_this_method": true, "net_moment_μB_per_formula_unit": 5.42, "dimensions_of_bonding": 3, "is_polar": false, "nearest_neighbours_Å": {"Co–Ni": 2.46, "Ni–Ni": 2.46, "Ni–Ga": 2.48}, "neighbours": {"Co": "12 Ni (8 at 2.46 and 4 at 2.48 Å) [cuboctahedron]", "Ni1": "8 Ni at 2.46 Å and 4 Co at 2.48 Å [cuboctahedron]", "Ni2": "4 Ga at 2.48 Å and 8 Ni at 2.51 Å [cuboctahedron]", "Ni3": "2 Co at 2.46 Å, 8 Ni (2 at 2.46, 4 at 2.48 and 2 at 2.51 Å) and 2 Ga at 2.51 Å [cuboctahedron]", "Ga": "12 Ni (4 at 2.48 and 8 at 2.51 Å) [cuboctahedron]"}, "shortest_distances_of_other_pairs_Å": {"Co–Co": 3.51, "Ga–Ga": 3.51, "Co–Ga": 3.53}, "lowest_mixture_of_other_formulas": [{"formula": "Ni3Ga", "space_group": "Pm-3m", "share_of_atoms": 0.5, "formation_energy_eV_per_atom": -0.278, "structure_is_from": "the Materials Project"}, {"formula": "CoNi8", "space_group": "I4/mmm", "share_of_atoms": 0.321, "formation_energy_eV_per_atom": -0.007, "structure_is_from": "Alexandria"}, {"formula": "CoNi", "space_group": "Pmma", "share_of_atoms": 0.179, "formation_energy_eV_per_atom": -0.024, "structure_is_from": "our own calculations"}], "energy_above_that_mixture_meV_per_atom": 11}, "notes_on_the_results": {"notes": ["The relaxed crystal is itself among the listed phases, one from Alexandria."]}, "run_times": {"relaxation_and_ground_state": ["The learned potential PET-OMat, first guess at the structure, which DFT may not use (8 atoms): 6 s on 4 vCPUs (Intel Xeon).", "r²SCAN single point, 11 runs: from 5 s (8 atoms, 384 k-points, light settings) to 21 s (8 atoms, 980 k-points, spin-polarised) on 4 vCPUs (AMD EPYC), summing to 2.1 min.", "r²SCAN single point, 6 runs (spin-polarised): from 8 s (16 atoms, 192 k-points, light settings) to 2.9 min (32 atoms, 256 k-points) on 16 vCPUs, summing to 4.2 min.", "r²SCAN relaxation, 3 runs (spin-polarised): from 7 s (8 atoms, 432 k-points, 6 steps) to 92 s (32 atoms, 128 k-points, 4 steps) on 16 vCPUs, summing to 2.2 min.", "r²SCAN single point, 2 runs (16 atoms, spin-polarised, light settings): 10 s (200 k-points) and 13 s (192 k-points) on 16 vCPUs (AMD EPYC).", "r²SCAN single point with band energies (8 atoms, 980 k-points, bands at 242 k-points, spin-polarised): 22 s on 16 vCPUs (Intel Xeon).", "Together these used 2.1 vCPU-hours."]}}